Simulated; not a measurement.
{"formula": "MoS2", "space_group": "P6_3/mmc", "property": "point defect", "of": {"defect": "V on Mo's site"}, "method": {"name": "HSE06 supercell at one k-point, with the atoms relaxed from where r²SCAN+rVV10 left them after a search in PBEsol, and corrected for its size, with r²SCAN+rVV10's changes of energy in a larger supercell of 114 atoms", "program": "VASP 6.6.1, with our DFT code for the band gap and the permittivities, and pydefect 0.10.1 for the correction", "known_error": "Twelve levels of V to Ni in five semiconductors, none an oxide or halide, lay 0.2 eV too near the valence band on average and up to 0.75; those tests had no larger supercell and no relaxation in the hybrid. This method failed a later check on 3d metals on a host atom's site, though it would have passed without the cases in Ge. It missed 10 of 29 measured levels, and we allowed at most a fifth. With each missed one put at a band edge, it was off by 22% of the gap on average, and a guess of mid-gap by 22%. That leaves out 16 more, which it hadn't settled or hadn't been run for. Of the 14 in hosts other than Ge it missed 1, and was off by 9%, against that guess's 22%."}, "notes": ["Charges from +1 to −1 were calculated, in a supercell of 54 atoms whose images lie 9.5 Å apart. There, at one mean-value k-point, away from Γ, VASP relaxed 13 defect structures with PBEsol, and then, with r²SCAN+rVV10, the best at each charge that the defect held. A relaxation stops, often at its first step in the second functional, once it is predicted to gain under 4 meV more in the first or 8 meV in the second, and that gain is counted. One that runs out of steps may have up to 50 meV left. The size correction (after Kumagai and Oba) uses a static permittivity of 5.8 to 14.8 by axis.", "Where V has a partly filled d or f shell, its levels are less sure, since its starting structures and spins are r²SCAN's, and a hybrid too can misplace such a shell.", "Only the nearest neighbours are listed, so longer bonds may be left out."], "caution": "Some of these results are doubtful; see the notes after them.", "values": {"host_band_gap_eV": 1.45, "stable_charges": [0, -1], "transition_levels": [{"charges": "0/-1", "above_valence_band_eV": null, "below_conduction_band_eV": null}]}, "structure": {"cell": {"a": 3.173, "c": 12.435}, "sites": [["Mo", "2c", "1/3", "2/3", 0.25], ["S", "4f", "1/3", "2/3", 0.6249]], "relaxed_in": "r²SCAN+rVV10", "starting_structure": "a measured one from the Crystallography Open Database"}, "ground_state": {"method": "r²SCAN+rVV10", "program": "our DFT code", "energy_above_hull_meV_per_atom": 0, "magnetic_order": "none"}, "notes_on_the_results": {"notes": ["VASP then relaxed the perfect cell and three of the defect's structures in HSE06, on the same lattice but without dispersion forces. The perfect cell's atoms moved by up to 0.02 Å, which gained 0.19 eV, and the defect's structures were given the same moves beforehand. The valence-band top is the perfect cell's highest level, moved by r²SCAN's step from its k-point to the true top. The gap of 1.45 eV is HSE06's by our DFT code on r²SCAN's structure, less the 0.02 eV by which relaxing narrowed it at the cell's k-point.", "A carrier that is widely spread in r²SCAN isn't shown to be localised in the hybrid. In so small a cell its exchange with itself and the size correction then make its level too deep, so that isn't settled. In our tests such acceptors came out 0.15 to 0.35 eV deeper than measured.", "With r²SCAN+rVV10, VASP also relaxed the states that are stable or nearly so in a larger supercell, of 114 atoms whose images lie 13.8 Å apart, and corrected them likewise. That changed their energies by +0.01 eV at +1, 0.00 eV at 0 and −0.03 eV at −1. HSE06 wasn't run in that cell, and its energies at those charges are given the same changes.", "As the Fermi level rises through the gap, the defect's charge goes from 0 to −1. (0/−1) isn't settled, and came out 0.21 eV above the valence-band top and 1.24 eV below the conduction-band bottom. No positive state was found to be stable in the gap (though the crossing (+1/0) lies only 0.15 eV inside the valence band).", "Counting from the valence-band top, the study from r²SCAN+rVV10's energies, in HSE06's gap of 1.47 eV on r²SCAN's structure, has (0/−1) shallow, about 0.086 eV from the valence-band top by a hydrogen-like model.", "At a charge of 0, with one unpaired electron and 33% of the atoms' spin on one V, it has 6 S at 2.34 Å, where Mo had 6 S at 2.39 Å. At a charge of −1, it has 6 S at 2.34 Å, where Mo had 6 S at 2.39 Å.", "The defect's own relaxation in HSE06 gained 0.00 eV at +1, 0.00 eV at 0 and 0.00 eV at −1.", "The following capture's numbers are only for information, and aren't settled, since its level isn't. At a charge of 0 the defect can capture an electron from the conduction-band bottom, which frees 1.24 eV. The atoms then move, by 0.7 amu^½ Å in mass-weighted distance, and give 0.01 eV to phonons, so the emission peaks at 1.23 eV. They relax too little within the cell for the phonons' energy to be told from noise, but by a classical estimate the band is 0.05 eV wide at half its height at 300 K. The two states' parabolas cross 38.0 eV up, which is the classical barrier to capture without light. Any error in HSE06's gap passes into these energies.", "The remaining notes are on the crystal's structure and ground state.", "At its size, the gap in r²SCAN+rVV10 is typically 20 to 40% too narrow, by our tests, and can be under half the real one."]}, "run_times": {"this_property": ["Our DFT code, r²SCAN single point, 2 runs (6 atoms): 4 s (98 k-points) and 9 s (432 k-points) on 4 vCPUs (Intel Xeon).", "Our DFT code, r²SCAN single point with band energies, 4 runs (6 atoms): from 7 s (98 k-points, bands at 8 k-points) to 11 s (98 k-points, bands at 79 k-points) on 4 vCPUs (Intel Xeon), summing to 34 s.", "Our DFT code, HSE06 single point with band energies (6 atoms, 243 k-points, bands at 4 k-points): 47 s on 16 vCPUs (Intel Xeon).", "Our DFT code, r²SCAN DFPT Γ-point phonons, permittivity and Born charges with their ground state (6 atoms, 243 k-points, 243-point k-mesh for the density and further k-points of its own for the field's response): 12 s on 16 vCPUs (Intel Xeon).", "pydefect, finite-size charge corrections, 18 runs: 2 s each on 4 vCPUs (Intel Xeon), summing to 36 s.", "Its runs, timed or not, include those on the perfect crystal, and the semilocal search for the defect's structures."]}}